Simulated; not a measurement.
{"formula": "Ti5NbBi2", "space_group": "I4/mmm", "property": "magnetic ground state among collinear orders", "method": {"name": "r²SCAN", "program": "dft", "known_error": "On metals with no moment on V to Ni or in an f shell in our tests, it told rightly whether a magnet has a net moment or is an antiferromagnet in 4 of 7, gave moments to 7 of 18 that have no magnetic order, and made weak magnets' moments several times too large. Its competing phases and elements may have used any of our builds. Put on one zero, their energies agreed within 0.13 meV per atom in nine of ten, but about one magnetic run in fifty ended in another state."}, "notes": ["The moments are spins alone, and a site's is that within a sphere whose radius is about 0.4 of its atom's shortest bond.", "A label such as Ti1 counts that element's sites, in the structure's order.", "The values with spin–orbit coupling rest on a further run, with no atom moved and the spins started along c. All the others leave it out.", "r²SCAN can give a metal moments that are too large, or that the real one lacks, and can choose the wrong order."], "caution": "Some of these results are doubtful; see the notes after them.", "structure": {"cell": {"a": 4.993, "c": 12.135}, "sites": [["Ti", "2a", 0, 0, 0], ["Ti", "8g", 0, 0.5, 0.1186], ["Nb", "2b", 0, 0, 0.5], ["Bi", "4e", 0, 0, 0.2491]], "relaxed_in": "r²SCAN", "starting_structure": "a calculated one from the Alexandria database"}, "values": {"magnetic_order": "antiferromagnetic", "kind_of_order_is_decided_in_this_method": true, "net_moment_μB_per_formula_unit": 0.0, "site_moments_μB": {"Ti1": [0.77, -0.77], "Ti2": [0.16, -0.16, 0.01, -0.01]}, "with_spin_orbit": {"sizes_of_spin_moments_μB": {"Ti": {"from": 0.02, "to": 0.8}}}, "without_it_on_the_same_k_points": {"sizes_of_spin_moments_μB": {"Ti": {"from": 0.02, "to": 0.78}}}, "list_of_orders": [{"order": "the ground state's order (spins opposed in half of the Ti1–Ti1 pairs at 4.99 Å, half at 7.02 Å and all at 7.06 Å)", "energy_meV_per_magnetic_atom": -12.1}, {"order": "spins opposed in 3/4 of the Ti1–Ti1 pairs at 4.99 Å, half at 7.02 Å and half at 7.06 Å", "energy_meV_per_magnetic_atom": -9.5}, {"order": "spins opposed in all of the Ti1–Ti1 pairs at 4.99 Å, half at 7.02 Å and none at 7.06 Å", "energy_meV_per_magnetic_atom": -9.0}, {"order": "spins opposed in half of the Ti1–Ti1 pairs at 4.99 Å, 1/4 at 7.02 Å and half at 7.06 Å", "energy_meV_per_magnetic_atom": -8.1}, {"order": "parallel spins", "energy_meV_per_magnetic_atom": 0}]}, "ground_state": {"method": "r²SCAN", "program": "dft", "energy_above_hull_meV_per_atom": 39}, "notes_on_the_results": {"notes": ["By their coarse meshes of k-points, the list's energies can be several meV off.", "Another structure of this formula, one built by analogy with a form of Ti₅NbSb₂, in space group P-4m2, lies 13 meV per atom below the crystal.", "Spins are opposed in half of the Ti1–Ti1 pairs at 4.99 Å and in half at 7.02 Å. The spins form alternating (101) layers, 4.6 Å apart.", "This is the lowest state found from seven collinear starts. The list's distances and energies, per magnetic atom, are from rougher runs with fewer k-points, on the structure relaxed from parallel spins. With the two compared states relaxed and with the full k-points, this state lies 13.3 meV per magnetic atom below parallel spins. The list leaves out further states, from +5.8 up. The atoms that count as magnetic here are 1/5 of the Ti.", "In its magnetic order, a distortion strains the crystal by up to 0.2% and shifts atoms by up to 0.02 Å, which is averaged out in the structure that is given."]}}